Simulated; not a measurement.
{"material": "amorphous Ta₇₁Zr₁₇Hf₁₂ oxide", "family": "amorphous high-κ oxides", "design": {"base": "Ta", "second": "Zr", "second_percent": 17, "third": "Hf", "third_percent": 12, "fourth": null, "fourth_percent": 0, "nitrogen": 0}, "nominal_atomic_percent": {"Hf": 3.58, "O": 70.19, "Ta": 21.16, "Zr": 5.07}, "method": "The learned potential PET-MAD-S 1.6 cooled 6 melts of about 100 atoms (starting temperature 4100 to 4500 K) at 91 to 99 K/ps, with its pressure corrected to DFT's, to 45% of their starting temperature, and then to 300 K in a few ps. r²SCAN+rVV10 then relaxed each glass's atoms and volume at 0 K. Springs kept the hot anions from pairing. So fast a quench leaves more disorder than a real glass has, and the composition may really crystallise or unmix. VASP then calculated the cells in r²SCAN+rVV10 at one k-point, without spin. A cell counts as relaxed if no force is over 0.15 eV/Å. A learned potential proposes how the ions follow a strain or a field, and directions in which it slides are pinned. That can leave one cell's modulus a fifth too high. The moduli are Voigt's averages, an upper bound. Neighbours are counted within 1.32 times the cation's usual distance to its three nearest anions, and their means are over the cations. The mean bond length averages each kind of bond's median. The formation energy is from the elements' crystals and molecules, whose runs had their own cutoff and k-meshes, with no correction. The electrons' responses are plain r²SCAN's. The spectrum is of independent electrons on a finer mesh, with the empty bands raised by HSE06's shift. Tauc's line is fitted where α is 30,000 to 200,000 per cm, and no gap is given where it ends well below the cells' lowest transitions. The index is at 633 nm, from ε∞ in a finite field, with that spectrum's dispersion.", "check_against_measurements": {"summary": "Against measurements on dense films and bulk glasses of oxides and oxynitrides, this method's mean error, and its root-mean-square error in a change, were: density 1% low and 5% (45 cases); Young's modulus 18% low and 21% (29 cases); index 1% high and 3% (34 cases); dielectric constant κ 3% low and 37% (76 cases); Tauc gap 13% low and 23% (31 cases, and 1 with no value). Over amorphous materials of all sorts, they were 1% high and 2% for 50 bond lengths, and 1% high and 13% for 53 coordination numbers. No formation energy or thermal conductivity was compared.", "properties": {"density": {"bar": "met", "least_change_taken_as_resolved": "12%"}, "Young's modulus": {"bar": "missed, with an error in a change of 21% (23% among films), against a bar of 11% and 64% for predicting no change", "least_change_taken_as_resolved": "26%"}, "refractive index": {"bar": "missed, with an error in a change of 4.1% among films, against a bar of 3.5% and 19% for predicting no change", "least_change_taken_as_resolved": "7%"}, "dielectric constant κ": {"bar": "missed, with an error in a change of 37% (45% among films), against a bar of 15% and 90% for predicting no change", "least_change_taken_as_resolved": "57%"}, "Tauc gap": {"bar": "missed, with an error in a change of 23%, against a bar of 9% and 39% for predicting no change", "least_change_taken_as_resolved": "26%"}, "mean bond length": {"bar": "missed, with an error in a change of 2.7% among films, against a bar of 2% and 22% for predicting no change", "least_change_taken_as_resolved": "4%"}, "mean coordination number": {"bar": "missed, with an error in a change of 13% (15% among films), against a bar of 10% and 69% for predicting no change", "least_change_taken_as_resolved": "17%"}}}, "density_g_per_cm3": {"mean": 7.451, "standard_error": 0.091, "cells": 6}, "youngs_modulus_gpa": {"mean": 105.043, "standard_error": 4.449, "cells": 6}, "refractive_index": {"mean": 2.132, "standard_error": 0.01, "cells": 4}, "static_dielectric_constant": {"mean": 19.665, "standard_error": 0.319, "cells": 4}, "tauc_gap_ev": {"mean": 4.749, "standard_error": 0.052, "cells": 4}, "mean_coordination": {"mean": 5.916, "standard_error": 0.039, "cells": 6}, "mean_bond_length_angstrom": {"mean": 2.018, "standard_error": 0.005, "cells": 6}, "formation_energy_ev_per_atom": {"mean": -3.195, "standard_error": 0.009, "cells": 6}, "reuss_lower_bound_on_youngs_modulus_gpa": 90.458, "neighbours": {"Hf": {"O": {"number": 6.045, "median_distance_angstrom": 2.091}}, "O": {"Hf": {"number": 0.317, "median_distance_angstrom": 2.091}, "Ta": {"number": 1.73, "median_distance_angstrom": 1.968}, "Zr": {"number": 0.465, "median_distance_angstrom": 2.153}}, "Ta": {"O": {"number": 5.754, "median_distance_angstrom": 1.968}}, "Zr": {"O": {"number": 6.5, "median_distance_angstrom": 2.153}}}, "spectrum": {"note": "Near and below the gap it includes the defect states that so fast a quench leaves.", "photon_energy_ev": [3.7, 4.2, 4.7, 5.2, 5.7, 6.2, 6.7, 7.2, 7.7], "epsilon_2": [0.0, 0.0, 0.039, 0.587, 2.391, 4.454, 5.363, 5.656, 5.365]}, "notes_on_the_results": {"remarks": ["HSE06's highest filled and lowest empty levels at Γ, which may be a defect's, lie 4.82, 4.76, 4.56, 4.58 eV apart in the cells. It puts the six levels on each side of the gap 1.07 eV further apart, on average, than r²SCAN does.", "Tauc's line is fitted to the cells' mean r²SCAN spectrum of independent electrons, raised by that much, where α is 30,000 to 200,000 cm⁻¹. α first reaches 10,000 cm⁻¹ at 4.90 eV and 100,000 cm⁻¹ at 5.35 eV.", "The cells' own indices are 2.123, 2.111, 2.138, 2.156, and those cells' mean density is 7.581 g/cm³."]}, "run_times": ["melt and quench on the learned potential PET-MAD-S 1.6 (with VASP's single points, to correct its pressure), 6 runs (97 to 104 atoms): 7,188 to 8,167 s each on 4 vCPUs (AMD EPYC).", "r²SCAN+rVV10 relaxation in VASP, 6 runs (97 to 104 atoms): 463 to 1,529 s each on 16 vCPUs (AMD EPYC, Intel Xeon).", "r²SCAN response to a field in VASP, 4 runs (97 to 104 atoms): 1,537 to 3,629 s each on 16 vCPUs (AMD EPYC, Intel Xeon).", "r²SCAN+rVV10 force constants in VASP, 4 runs (97 to 104 atoms): 572 to 1,740 s each on 16 vCPUs (AMD EPYC).", "r²SCAN+rVV10 elastic constants in VASP, 6 runs (97 to 104 atoms): 1,042 to 1,625 s each on 16 vCPUs (AMD EPYC).", "HSE06 levels in VASP, 4 runs (97 to 104 atoms): 313 to 754 s each on 16 vCPUs (AMD EPYC).", "r²SCAN optical spectrum in VASP, 4 runs (97 to 104 atoms): 619 to 1,397 s each on 16 vCPUs (AMD EPYC).", "r²SCAN response to a field in VASP (again, by damped steps, as the Born charges had missed their sum rule) (97 atoms): 3,913 s on 16 vCPUs (AMD EPYC)."]}